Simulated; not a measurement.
{"step": "HfBr4* + SiCl3* → HfBr3* + SiBrCl3*", "face": "HfSi(210)", "about": "Part of a network of reactions for the thermal atomic layer deposition of HfSi on itself. The slab was cut from the crystal at rev-vdW-DF2's lattice (a = 6.878, b = 3.778, c = 5.234 Å), and is 6.0 Å thick, with its lowest 42% of atoms held and Si outermost. In rev-vdW-DF2 it had the lowest surface energy of 39 endings of 9 low-index faces that aren't polar, each in its smallest cell, at chemical potentials midway between those of the film's equilibria with its two neighbouring solids. In rev-vdW-DF2's tests of this slab with Cl, CO and an adatom, a finer k-mesh than the energies' moved an energy of adsorption by up to 0.004 eV (0.2%), a wider cell (where the site was the same) by 0.009 eV (0.5%), and more held layers by 0.07 eV (4.1%), where the percentages are of those energies' mean size.", "method": "Plane-wave PAW DFT in our DFT code. rev-vdW-DF2 made the structures and vibrations, from starts that learned potentials proposed, and r²SCAN+rVV10, optB88-vdW and RPBE are single points on those structures. optB88-vdW is close kin to rev-vdW-DF2, so their agreement shows little, and RPBE has no dispersion, so it binds large fragments too weakly. A star marks what is adsorbed. Each fragment is alone in its cell on a clean face, where a film that grows is crowded and rough. Energies are electronic, with no zero-point energy unless they say so. The slab is Hf24Si24, with its lowest 20 atoms held, in a cell of 1.07 nm² by 25 Å, with a dipole correction. Its k-mesh is 2×2 shifted for structures and 3×3 for energies, which are extrapolated from a Gaussian smearing of 0.2 eV. Each energy had a search for lower electronic states. rev-vdW-DF2's also tested for a magnet, and the other methods have spin only where it found one. Wavenumbers are with the slab held still, so by the reduced mass the stretch of a bond to one of its atoms is too low, by up to about half where that atom is much the lighter. Reactants and products are each at their lowest found, and apart, from runs that aren't among those timed here. For a metal complex that any cycle doses, a whole silane, H2, O2, O3 and N2O, that is only among the forms in which it lands from the gas. Atoms count as bonded within 1.22 times the sum of their covalent radii plus 0.1 Å, and hollows of different stacking aren't told apart.", "search": "The learned potential PET-MAD began 36 scans and 80 guesses with the bonds half made, and refined the lowest, which it also tried at 24 other places. Another learned potential climbed from 32 copies of the lowest tops. DFT tried 1 of the lowest paths, and a lower one may exist. Moves between sites and conformers are taken to be faster than the step. One calculator jumped between all these structures, which is the likely cause of any warning on its trajectory's energy.", "known_errors": ["Against 15 barriers of small molecules on Ru, Rh, Ir and NiAl, derived from measurements (three are those of functionals that match molecular beams, one of them RPBE), the mean absolute error was 0.41 eV (46% of the mean size) in rev-vdW-DF2, 0.50 (55%) in r²SCAN+rVV10, 0.35 (39%) in optB88-vdW and 0.16 (18%) in RPBE. On average rev-vdW-DF2 put the 7 from the gas 0.56 eV (77%) too low, the 5 splittings on the surface 0.29 eV (31%) too low and the 3 recombinations 0.28 eV (22%) too high. In rev-vdW-DF2, 29 differences between them of over 0.2 eV (0.87 on average) were 58% off, and 86% had the right sign. So rev-vdW-DF2 missed our pass mark (0.2 eV and 25%, with differences under 50% off and 85% right in sign). RPBE met it. Trends between faces are barely tested. No measured case had a halogen, a precursor or a large ligand, or was on Mo or a silicide.", "In all 26 whole reactions that were checked against tabulated enthalpies (of metal halides, carbonyls and RuO₄), all four methods put the way from the gaseous precursor to the film too far uphill, by a mean 1.6 to 1.9 eV a molecule (47% to 57% of the mean size). Their spread doesn't show this error, and how it's shared among the steps is unknown.", "A random 162 steps were searched again on PET-MAD alone, about three times as hard and from another seed. In rev-vdW-DF2 its top was over 0.1 eV lower (about 14% of a typical barrier) in 24, and that much higher in 11. Only 10 of the lower ones were converged saddles that lead to the products, and those were at most 0.5 eV lower.", "As a test of the program alone, VASP made r²SCAN+rVV10 single points on the same structures for 1099 steps of smaller fragments without spin. Its barriers differed from our DFT code's by a mean 0.004 eV (0.6% of their mean size), and by at most 0.03."], "outcome": "On the lowest proposed path DFT couldn't converge this step's saddle, so the barrier is only an estimate, which may be too high or too low. The top is no stationary point: DFT relaxed it with its reacting coordinates held where PET-MAD's path was highest, and with springs on any other bond within the adsorbate that was about to part. ", "reaction_energy_eV": {"rev-vdW-DF2": 2.21, "r²SCAN+rVV10": 2.12, "optB88-vdW": 2.21, "RPBE": 1.68, "range": "0.53 eV, 26% of their mean size (0.09 eV without RPBE)", "signs": "agree"}, "in_rev-vdW-DF2": {"apart": {"HfBr4*": "Hf to 3 Hf and 2 Si; Br to 1 Hf (×3)", "SiCl3*": "Si to 1 Hf; Cl to 1 Hf (×2)", "HfBr3*": "Hf to 3 Hf and 2 Si; Br to 1 Hf (×3)", "SiBrCl3*": "Br to 1 Hf"}, "at_the_top": {"bonds_to_the_slab_Å": {"Hf1–Si(s)": [2.6], "Hf1–Hf(s)": [3.7], "Br2–Hf(s)": [2.69], "Br3–Hf(s)": [2.81], "Br5–Hf(s)": [2.75], "Cl6–Hf(s)": [2.5], "Si7–Si(s)": [2.74], "Cl9–Hf(s)": [2.76]}, "own_bonds_Å": {"Hf1–Br3": 2.6, "Hf1–Br4": 2.52, "Hf1–Br5": 2.66, "Br2–Si7": 2.72, "Cl6–Si7": 2.58, "Si7–Cl8": 2.11, "Hf1–Cl9": 2.48, "Si7–Cl9": 2.49}, "bader_charge_e": -1.05, "bader_charges_e": {"Hf1": 1.96, "Br2": -0.58, "Br3": -0.56, "Br4": -0.53, "Br5": -0.6, "Cl6": -0.63, "Si7": 1.28, "Cl8": -0.69, "Cl9": -0.7}, "work_function_eV": {"clean": 4.4, "with_it": 5.18}, "d_band_centre_of_the_bonded_atoms_when_clean_eV": 1.39, "largest_move_of_a_slab_atom_Å": 0.28, "wavenumbers_cm-1": "42i 23 31 35 43 46 49 58 68 82 87 93 102 111 124 124 141 148 165 169 180 191 213 226 252 284 457", "structure_Å": "Hf1 0.00 0.00 2.22; Br2 0.52 3.70 2.41; Br3 -1.54 -2.09 2.41; Br4 -0.03 0.30 4.72; Br5 2.63 -0.32 2.44; Cl6 -4.67 3.20 2.22; Si7 -2.19 3.79 2.65; Cl8 -2.28 3.50 4.73; Cl9 -2.02 1.40 1.96; Hf(s) -1.60 1.47 -0.77; Si(s) 0.18 -0.71 -0.28; Hf(s) 0.55 4.02 -0.26; Hf(s) -2.22 -1.83 -0.31; Hf(s) 2.91 -0.61 -0.28; Hf(s) -4.64 2.88 -0.26; Si(s) -2.22 4.07 -0.08"}}, "notes": ["SiBrCl3* is taken as it lands from the gas, with no full bond from its Si to the slab. A form with one may be much lower, and may be the one in which it lands on another face.", "In rev-vdW-DF2, r²SCAN+rVV10, optB88-vdW the top lies below the reactants or the products, so the barrier is only the rise to the higher of those."], "run_times": ["a search for a fragment's poses with the learned potential PET-MAD (53 atoms): 416 s on 16 vCPUs (Intel Xeon).", "a search for a step's saddles with the learned potential PET-MAD (57 atoms): 1,675 s on 16 vCPUs (Intel Xeon).", "rev-vdW-DF2 search for a saddle and its ends in our DFT code, with the learned potential PET-MAD choosing the steps, 2 runs (57 atoms): 512 to 540 s each on 16 vCPUs (AMD EPYC).", "rev-vdW-DF2 relaxation of a slab in our DFT code (48 atoms): 69 s on 16 vCPUs (Intel Xeon).", "rev-vdW-DF2 single point on a slab in our DFT code, with a search for lower electronic states, 3 runs (48 to 57 atoms): 46 to 213 s each on 16 vCPUs (AMD EPYC).", "r²SCAN+rVV10 single point on a slab in our DFT code, with a search for lower electronic states, 2 runs (48 to 57 atoms): 94 to 247 s each on 16 vCPUs (AMD EPYC, Intel Xeon).", "optB88-vdW single point on a slab in our DFT code, with a search for lower electronic states, 2 runs (48 to 57 atoms): 45 to 55 s each on 16 vCPUs (AMD EPYC, Intel Xeon).", "RPBE single point on a slab in our DFT code, with a search for lower electronic states, 2 runs (48 to 57 atoms): 33 to 59 s each on 16 vCPUs (AMD EPYC).", "searches for saddles and their ends with a learned potential, and not DFT (57 atoms): 37 s on one shared H100.", "rev-vdW-DF2 force constants of an adsorbate by finite differences in our DFT code, 2 runs (57 atoms): 294 to 426 s each on 16 vCPUs (AMD EPYC)."]}